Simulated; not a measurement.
{"formula": "KNaCuSi4O10", "space_group": "P-1", "property": "refractive index and optical absorption", "method": {"name": "r²SCAN by independent particles, moved to HSE06's gap, without excitons, local fields, phonons or spin–orbit coupling", "program": "dft", "known_error": "We have no test on magnets, and in our tests on 54 other crystals with direct gaps over 1.2 eV, it missed the refractive index measured below the gap by 3% on average."}, "notes": ["The onsets share the error of HSE06's gap. In our tests on nine magnetic oxides of copper, HSE06's gap was always wider than the measured one, by 1.4 eV on average.", "Coordinates of k are in the reciprocal axes of the conventional cell.", "The remaining notes are on the crystal's structure and ground state.", "r²SCAN can choose the wrong magnetic order, or give one to a crystal that really has none."], "caution": "Some of these results are doubtful; see the notes after them.", "structure": {"cell": {"a": 6.975, "b": 7.976, "c": 9.788, "alpha": 105.4, "beta": 99.36, "gamma": 114.07}, "sites": [["K", "2i", 0.1744, 0.2942, 0.4976], ["Na", "2i", 0.1653, 0.6255, 0.9084], ["Cu", "2i", 0.3307, 0.3665, 0.0866], ["Si", "2i", 0.0636, 0.8533, 0.223], ["Si", "2i", 0.3083, 0.6721, 0.357], ["Si", "2i", 0.3449, 0.1127, 0.7778], ["Si", "2i", 0.461, 0.7834, 0.7099], ["O", "2i", 0.055, 0.3044, 0.942], ["O", "2i", 0.0921, 0.066, 0.7057], ["O", "2i", 0.13, 0.7552, 0.3383], ["O", "2i", 0.2096, 0.453, 0.2428], ["O", "2i", 0.2819, 0.0526, 0.2433], ["O", "2i", 0.3253, 0.898, 0.7708], ["O", "2i", 0.3624, 0.6814, 0.528], ["O", "2i", 0.4216, 0.6079, 0.768], ["O", "2i", 0.462, 0.1688, 0.6533], ["O", "2i", 0.4646, 0.2828, 0.9374]], "relaxed_in": "r²SCAN", "starting_structure": "a measured one from the Crystallography Open Database"}, "values": {"refractive_index_at_long_wavelengths": 1.53, "electronic_permittivity": 2.33, "refractive_index_at_589_nm": 1.54, "refractive_index_at_589_nm_by_polarisation": {"at 36° from b": 1.52, "at 17° from a": 1.54, "at 32° from c": 1.55}, "birefringence_at_long_wavelengths": 0.033, "birefringence_at_589_nm": 0.036, "abbe_number": 75, "onset_of_direct_absorption_at_1_per_μm_eV": 5.08, "onset_above_band_gap_eV": 0.57, "onset_of_direct_absorption_at_10_per_μm_eV": 6.58, "direct_absorption_at_589_nm_per_μm": 0, "efficiency_of_an_ideal_solar_cell_0.5_μm_thick_by_direct_absorption_percent": 0.0}, "measured": ["Measured: refractive index 1.574 (litidionite, triclinic, at 589 nm, single value)."], "ground_state": {"method": "r²SCAN", "program": "dft", "energy_above_hull_meV_per_atom": 1, "magnetic_order": "ferromagnetic", "kind_of_order_is_decided_in_this_method": false}, "notes_on_the_results": {"notes": ["Every transition is moved up by 2.70 eV, which makes the least direct gap 5.01 eV, as in HSE06. The band gap in HSE06 is 4.51 eV, and without a phonon or the flip of a spin nothing is absorbed between the two.", "The transition across r²SCAN's least direct gap, at a point near k = (−0.48, 0.09, 0.63), is forbidden or nearly so: its Kane energy 2|p|²/m is under 0.01 eV. No transition at that point up to 3.0 eV higher has a mean Kane energy of 1 eV.", "Some polarisation reaches 1 per μm at 5.04 eV, and each has done so by 5.50 eV. But they don't all reach it at once until 7.13 eV.", "Up to 12 eV, the mean ε₂, smoothed, has a peak of 0.77 at 6.7 eV.", "The shift exceeds the gap that it corrects, so the strength of the absorption near the edge is uncertain. Where that absorption is strong, the index is uncertain too, even at long wavelengths. In a magnet one shift for all transitions is crude, and those within an ion's own shell, which colour many such crystals, are missing.", "The remaining notes are on the crystal's structure and ground state.", "The magnetic order is undecided, since the lowest states are too close to rank with confidence.", "The gap depends on the order: in r²SCAN and on the same k-points, another state, with opposed spins and no net moment, has a gap that is 0.09 eV wider.", "Without a U, the gap in r²SCAN of a compound with moments on an open d shell can be several times too narrow."]}, "run_times": {"this_property": ["HSE06 single point with band energies (34 atoms, 18 k-points, bands at 8 k-points, spin-polarised): 1.9 min on 16 vCPUs (AMD EPYC).", "r²SCAN single point with independent-particle optics, 2 runs (34 atoms, 96 k-points, spin-polarised): 2.0 min (1 k-point for the optics, 48 empty bands) and 23 min (99 empty bands) on 16 vCPUs (AMD EPYC).", "Together these used 7.2 vCPU-hours."]}}